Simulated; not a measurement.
{"step": "Si–Cl + H₂O → Si–OH + HCl", "site": "a dangling bond on Si, backed by three Si (a centre of the Pb family)", "place": "0.9 Å into the Si from interface 1, Si(001) under SiO₂", "stack": "SiO₂ on Si(001)", "series": ["water at one passivated site (at H132, a dangling bond on Si, backed by three Si (a centre of the Pb family)) in a stack of SiO₂ on Si(001), by the passivant", "the step X–Cl + H₂O → X–OH + HCl (X is the site's own atom), at the dangling bonds in a stack of SiO₂ on Si(001)"], "model": "The clean cell has 258 atoms and is 12.2 × 12.2 Å in the plane. It repeats 18 Å of Si and 12 Å of amorphous SiO₂, with no vacuum. In the plane the Si has r²SCAN's lattice constant (a = 5.444 Å). The film is one small, fully bonded network of about 2.3 g/cm³, which stands in for the glass. The channel's atoms with one, two and three bonds to O number 2, 6 and 2 at interface 1, and 4, 5 and 2 at interface 2. The cell is one of 48 networks that were annealed by switching bonds under a model of springs, with six H atoms on chosen sorts of site. The learned potential PET-MAD relaxed the lowest, and r²SCAN chose among eight for a low energy, a clean gap, a small field in the channel and a usual density. The cell was aged until 47 anneals and pushes with PET-MAD proposed nothing that r²SCAN put 0.01 eV lower. r²SCAN then relaxed its atoms and its period. A real interface has many local structures, and this is only one.", "method": "Plane-wave PAW DFT in our DFT code, with waves that fade out about a cutoff of 510 eV and end at 561, the one k-point (¼, ¼, ¼) and 0.01 eV of Gaussian smearing. A model of springs sketched routes for this step, with its possible partners and the sides from which they meet. A learned potential followed those, and proposed 2 routes. The meta-GGA r²SCAN took a single point at each one's top, and relaxed the ends of each, with all atoms free in a fixed lattice. It ran a climbing-image nudged elastic band of five inner images on 2 of them, and the one with about the lowest top is given, with a preference for the named bonds and for low ends. The screened hybrid HSE06 then relaxed that route's ends and band again. The values in the double range-separated hybrid HISS are single points on HSE06's structures. The values in r²SCAN+rVV10 and the GGA RPBE are single points on r²SCAN's structures. The periodic images of each stage's fitted dipole are removed by this study's own model of layered dielectrics. Every functional's start, top and end were solved with a search for lower electronic states. This is one step at one site of one model, and another mechanism can be lower. The energies have no vibrations, tunnelling or temperature.", "known_errors": "Against 10 measured activation energies of H₂'s reaction with dangling bonds and of the H's loss, with zero-point terms, HSE06 was 0.35 eV off on average (16% of their size). That missed our marks, but beat predicting no change between like cases. The others' mean misses were: HISS 0.36 eV (17%), r²SCAN 0.39 eV (18%). At the Si and Ge of a channel, its barriers counted from H₂ in the gas were on average 0.33 eV too low (21%), and its energies to free an H atom 0.48 eV too high (18%). Some of the measured barriers count from H₂ dissolved in the oxide, which could move that first error by 0.1 eV (6%) either way. Those are all in Si, SiGe, SiC or SiO₂, and no other material's, passivant's or step's energy was checked. In 162 cases drawn at random, a wider search from another seed found a top over 0.1 eV lower in r²SCAN for 11, by up to 1.05 eV (65% of its barrier). In 124 cases, VASP's r²SCAN barrier on the same structures differed by 0.01 eV on average (0.9%). A site alone was relaxed once from the clean stack's structure, with no search for lower forms. ", "notes": ["In HSE06 the path passes a well of at least 0.31 eV, which may come from a detour of the band, and only one of its tops was climbed.", "In r²SCAN another route's end, with the products placed otherwise, lies 0.09 eV under this one's, so the barrier from there is that much higher."], "conventions": "The reaction energy is the end's less the start's. Each is this route's own local minimum, with the reactants or the products side by side, and their lowest form can lie well under it. Atoms keep their numbers in the clean stack, but for added ones and the site's own H, which follow those, and z runs across the layers. Each near atom is given in one periodic image, so a bond may cross the cell's edge. An IAO charge is an atom's charge in our DFT code's intrinsic atomic orbitals.", "bonds_in_HSE06": {"broken": ["Si125–Cl259", "O260–H262"], "formed": ["Si125–O260", "Cl259–H262"]}, "barrier_eV": {"HSE06": 1.61, "HISS": 1.63, "r²SCAN": 1.54, "r²SCAN+rVV10": 1.53, "RPBE": 1.61}, "reverse_barrier_eV": {"HSE06": 0.03, "HISS": 0.02, "r²SCAN": 0.03, "r²SCAN+rVV10": 0.03, "RPBE": 0.05}, "reaction_energy_eV": {"HSE06": 1.57, "HISS": 1.61, "r²SCAN": 1.51, "r²SCAN+rVV10": 1.5, "RPBE": 1.56}, "eV over the neutral passivated site alone and H₂O in the gas": {"start": {"HSE06": 0.04, "HISS": -0.03, "r²SCAN": -0.17, "r²SCAN+rVV10": -0.39, "RPBE": 0.5}, "top": {"HSE06": 1.65, "HISS": 1.6, "r²SCAN": 1.37, "r²SCAN+rVV10": 1.15, "RPBE": 2.11}, "end": {"HSE06": 1.62, "HISS": 1.58, "r²SCAN": 1.34, "r²SCAN+rVV10": 1.11, "RPBE": 2.06}}, "agreement_of_the_functionals": {"spread_of_the_barrier": "0.10 eV, or 6% of HSE06's barrier", "all_give_the_reaction_energy_one_sign": true}, "paths": {"HSE06": {"distance_along_it_angstrom": [0.0, 1.54, 2.81, 6.09, 8.02, 9.54, 10.05], "uncorrected_energy_eV": [0.0, 0.35, 0.05, 0.91, 1.26, 1.6, 1.57], "lengths_angstrom": {"Si125–Cl259": [2.08, 2.08, 2.09, 2.18, 3.43, 3.41, 3.31], "Si125–O260": [4.09, 3.71, 4.11, 2.06, 1.74, 1.65, 1.65], "Cl259–H262": [3.6, 2.91, 2.86, 2.2, 1.58, 1.29, 1.3], "O260–H262": [0.96, 0.96, 0.96, 0.96, 1.11, 2.02, 2.48]}}, "r²SCAN": {"distance_along_it_angstrom": [0.0, 1.58, 2.72, 4.75, 7.16, 8.67, 9.18], "uncorrected_energy_eV": [0.0, 0.34, 0.25, 0.8, 1.2, 1.54, 1.51], "lengths_angstrom": {"Si125–Cl259": [2.09, 2.09, 2.1, 2.15, 3.44, 3.39, 3.32], "Si125–O260": [4.04, 3.56, 2.96, 2.23, 1.72, 1.66, 1.65], "Cl259–H262": [3.56, 2.82, 2.73, 2.32, 1.5, 1.29, 1.31], "O260–H262": [0.96, 0.96, 0.96, 0.97, 1.17, 2.05, 2.5]}}}, "hydrogen's_vibrations_in_r²SCAN": {"moving_atoms_with_all_others_held": ["H262"], "harmonic_modes_per_cm": {"start": [419, 1111, 3684], "top": ["349i", 444, 2728], "end": [417, 661, 2495]}, "zero_point_energy_to_add_eV": {"barrier": {"H": -0.127, "D": -0.09}, "reverse_barrier": {"H": -0.025, "D": -0.018}, "reaction_energy": {"H": -0.102, "D": -0.072}}}, "rates": {"about": "Estimates as (kT/h) exp(−barrier/kT), with any zero-point term above, and with no entropy or tunnelling. They are for atoms that already lie as at that end, so the supply of a reactant isn't in them. A barrier under 0.15 eV has none, nor has a path with no top between its ends, or an end that is held or that lies over a dip. The isotope ratio is from the harmonic partition functions of the modes above. An error of 0.1 eV is a factor of 18 at 125 °C, and of 6 at 400 °C.", "forward at 125 °C": {"log10_per_second": {"HSE06": -5.9, "HISS": -6.1, "r²SCAN": -5.0, "r²SCAN+rVV10": -4.8, "RPBE": -5.9}, "spread_in_decades": 1.3, "rate_over_that_with_D_for_every_moving_H": 3.1}, "forward at 400 °C": {"log10_per_second": {"HSE06": 2.0, "HISS": 1.9, "r²SCAN": 2.6, "r²SCAN+rVV10": 2.6, "RPBE": 2.0}, "spread_in_decades": 0.7, "rate_over_that_with_D_for_every_moving_H": 2.1}}, "electrons_in_HSE06": {"gap of Si, eV": 1.13, "start": {"iao_charges": {"Cl259": -0.27, "O260": -0.72, "H261": 0.39, "H262": 0.4, "Si125": 0.21}}, "top": {"iao_charges": {"Cl259": -0.17, "O260": -0.82, "H261": 0.39, "H262": 0.24, "Si125": 0.47}}, "end": {"iao_charges": {"Cl259": -0.17, "O260": -0.83, "H261": 0.38, "H262": 0.23, "Si125": 0.48}}}, "ends_in_HSE06": {"start": [{"atom": "Cl259", "bonds_angstrom": {"Si125": 2.082}}, {"atom": "O260", "bonds_angstrom": {"H262": 0.96, "H261": 0.965}, "bond_angles_degrees": [106.9]}, {"atom": "H261", "bonds_angstrom": {"O260": 0.965}}, {"atom": "H262", "bonds_angstrom": {"O260": 0.96}}, {"atom": "Si125", "bonds_angstrom": {"Cl259": 2.082, "Si115": 2.329, "Si131": 2.386, "Si114": 2.397}, "bond_angles_degrees": [100.1, 101.5, 104.3, 111.0, 111.4, 126.0]}], "end": [{"atom": "Cl259", "bonds_angstrom": {"H262": 1.301}}, {"atom": "O260", "bonds_angstrom": {"H261": 0.961, "Si125": 1.646}, "bond_angles_degrees": [126.7]}, {"atom": "H261", "bonds_angstrom": {"O260": 0.961}}, {"atom": "H262", "bonds_angstrom": {"Cl259": 1.301}}, {"atom": "Si125", "bonds_angstrom": {"O260": 1.646, "Si114": 2.371, "Si131": 2.382, "Si115": 2.398}, "bond_angles_degrees": [88.3, 100.7, 101.0, 105.9, 131.5, 134.4]}]}, "near_atoms_in_HSE06_angstrom": {"start": {"H262": [-2.89, -0.4, 1.6], "Cl259": [-0.53, -0.36, -1.11], "O260": [-3.54, -0.42, 0.89], "O180": [0.4, 1.28, 1.66], "H261": [-4.17, 0.29, 1.06], "Si156": [1.56, 0.41, 2.38], "Si125": [-1.4, 1.19, -2.2], "O232": [-0.06, -2.52, 1.04], "Si149": [-0.99, 1.85, 2.22], "O203": [2.7, 0.1, 1.3], "O198": [0.95, -0.99, 2.92], "O251": [-1.97, 2.25, 0.97], "Si131": [-1.55, 2.86, -0.51], "O207": [-2.47, -2.52, 0.07], "Si148": [-1.06, -3.32, 0.04], "O193": [-1.71, 0.66, 3.07], "O202": [2.63, 0.58, -2.09], "Si115": [0.29, 1.69, -3.72], "O216": [3.51, -1.39, -0.75], "Si129": [3.19, -0.95, -2.3], "Si124": [-0.14, -3.52, -2.18], "Si118": [1.45, -2.13, -3.41], "Si155": [-1.81, -0.28, 4.4], "O220": [-1.82, -1.84, 4.02], "Si166": [-4.09, -2.4, -0.08], "O196": [-4.72, -1.34, -1.15], "Si114": [-3.2, 0.39, -3.57], "O183": [-2.63, 3.97, -0.99], "O225": [-5.31, 1.83, 1.03], "O247": [-4.97, -2.64, 1.27], "O189": [-5.28, 1.19, -1.49], "O200": [-4.89, 1.24, 3.47], "Si165": [-5.21, 2.5, 2.5], "Si158": [5.99, 1.82, -0.32]}, "top, those over 0.1 Å from the start": {"H262": [0.0, 0.0, 0.0], "Cl259": [0.76, -0.76, -0.71], "O260": [-1.84, 0.15, -0.83], "H261": [-2.03, -0.78, -0.92], "Si125": [-1.66, 1.23, -2.08], "O232": [-0.22, -2.7, 1.19], "O251": [-1.94, 2.37, 1.02], "Si131": [-1.6, 2.99, -0.47], "O207": [-2.52, -2.43, -0.02], "Si148": [-1.15, -3.37, 0.06], "O202": [2.86, 0.62, -2.17], "Si115": [0.22, 1.56, -3.52], "O216": [3.68, -1.32, -0.75], "Si129": [3.3, -0.94, -2.3], "Si166": [-4.15, -2.44, -0.15], "O196": [-4.62, -1.16, -1.0], "Si114": [-3.27, 0.46, -3.64], "O183": [-2.66, 4.14, -0.88], "O225": [-5.21, 1.94, 1.0], "O247": [-4.9, -2.54, 1.28], "O189": [-5.34, 1.26, -1.54]}, "end, those over 0.1 Å from the start": {"H262": [0.4, 0.23, 0.09], "Cl259": [0.7, -0.7, -0.77], "O260": [-1.91, 0.17, -0.84], "H261": [-2.0, -0.78, -0.9], "Si125": [-1.66, 1.22, -2.08], "O232": [-0.2, -2.67, 1.18], "O251": [-1.92, 2.36, 1.01], "Si131": [-1.59, 2.98, -0.48], "O207": [-2.51, -2.42, -0.01], "O202": [2.87, 0.63, -2.16], "Si115": [0.22, 1.56, -3.52], "O216": [3.69, -1.32, -0.75], "Si129": [3.29, -0.94, -2.3], "O196": [-4.62, -1.17, -1.01], "Si114": [-3.28, 0.46, -3.64], "O183": [-2.65, 4.15, -0.88], "O225": [-5.2, 1.95, 0.99], "O247": [-4.89, -2.54, 1.28], "O189": [-5.35, 1.25, -1.54]}}, "other_routes_in_r²SCAN": ["Its top lies 0.02 eV over the given one's."], "run_times": ["r²SCAN relaxation in our DFT code (258 atoms): 66 s on 16 vCPUs (AMD EPYC).", "r²SCAN single point with a search for lower states in our DFT code, 5 runs (258 to 261 atoms): 119 to 275 s each on 16 vCPUs (AMD EPYC, Intel Xeon).", "sketches of the reaction's routes from a model of springs: 4 s on 2 vCPUs (AMD EPYC).", "searches for saddles and their ends with a learned potential, and not DFT (261 atoms): 70 s on one shared H100.", "r²SCAN single point in our DFT code, 2 runs (261 atoms): 38 to 63 s each on 16 vCPUs (AMD EPYC, Intel Xeon).", "r²SCAN relaxation of a reaction's end in our DFT code, 5 runs (258 to 261 atoms): 94 to 280 s each on 16 vCPUs (AMD EPYC, Intel Xeon, Intel Xeon 6975P-C).", "r²SCAN elastic band in our DFT code, 2 runs (261 atoms): 1,252 to 1,290 s each on 16 vCPUs (AMD EPYC).", "HSE06 relaxation in our DFT code (258 atoms): 20 s on one H100.", "HSE06 single point with a search for lower states in our DFT code (258 atoms): 34 s on one H200.", "HSE06 relaxation of a reaction's end in our DFT code, 3 runs (258 to 261 atoms): 257 to 1,214 s each on 16 vCPUs (AMD EPYC, Intel Xeon).", "HSE06 elastic band in our DFT code (261 atoms): 2,639 s on 32 vCPUs (AMD EPYC).", "HSE06 single point with a search for lower states in our DFT code, 4 runs (258 to 261 atoms): 559 to 844 s each on 32 vCPUs (AMD EPYC, Intel Xeon).", "HISS single point with a search for lower states in our DFT code, 4 runs (258 to 261 atoms): 497 to 812 s each on 32 vCPUs (AMD EPYC, Intel Xeon).", "HISS single point with a search for lower states in our DFT code (258 atoms): 60 s on one H200.", "RPBE single point with a search for lower states in our DFT code, 5 runs (258 to 261 atoms): 65 to 320 s each on 16 vCPUs (AMD EPYC, AMD EPYC 9755, Intel Xeon).", "r²SCAN+rVV10 single point with a search for lower states in our DFT code, 5 runs (258 to 261 atoms): 100 to 435 s each on 16 vCPUs (AMD EPYC, Intel Xeon, Intel Xeon 6975P-C, Intel Xeon Platinum 8259CL).", "r²SCAN displacements of hydrogen in our DFT code, 3 runs (261 atoms): 144 to 423 s each on 16 vCPUs (AMD EPYC, AMD EPYC 9755, Intel Xeon Platinum 8124M)."]}